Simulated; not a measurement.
{"formula": "Ti6PtIn", "space_group": "Pm-3", "property": "relaxed structure and formation energy", "method": {"name": "r²SCAN", "program": "dft", "known_error": "On alloys and other crystals with few anions or none in our tests, it missed measured formation enthalpies by 0.05 eV per atom and volumes by 1.5% on average. Its competing phases and elements may have used any of our builds. Put on one zero, their energies agreed within 0.13 meV per atom in nine of ten, but about one magnetic run in fifty ended in another state."}, "notes": ["A learned potential took the relaxation's first steps, and DFT finished it. No distortion of lower symmetry was looked for, except any that an order of spins or orbitals brings, so the crystal may be unstable against one.", "The values with spin–orbit coupling rest on a further run, with no atom moved and the spins started along c. All the others leave it out.", "The hull is built from a list of measured and predicted phases of these elements, in the same method. Most of those were relaxed by a learned potential and then loosely by DFT, which in a few left the potential's cell as it was.", "In our tests the cohesive energies of 22 transition metals missed by 0.4 eV per atom on average, and a compound carries its elements' errors in proportion.", "The states at the Fermi level are averaged over about 0.1 eV.", "The formation energy is relative to ω-Ti (lower in r²SCAN than its usual form), fcc Pt and tetragonal In.", "Our list of phases has no other structure of this formula, so none was compared."], "caution": "Some of these results are doubtful; see the notes after them.", "values": {"formation_energy_eV_per_atom": -0.415, "energy_above_hull_meV_per_atom": 31, "cohesive_energy_eV_per_atom": 4.94, "band_gap_eV": 0.0, "states_at_fermi_level_per_eV_per_atom": 1.05, "unenhanced_sommerfeld_coefficient_mJ_per_K2_per_mol_of_atoms": 2.47, "density_g_per_cm3": 7.35, "volume_Å3_per_atom": 16.86, "magnetic_order": "antiferromagnetic", "kind_of_order_is_decided_in_this_method": false, "net_moment_μB_per_formula_unit": 0.0, "formation_energy_with_spin_orbit_eV_per_atom": -0.42, "band_gap_with_spin_orbit_eV": 0.0, "states_at_fermi_level_with_spin_orbit_per_eV_per_atom": 1.07, "dimensions_of_bonding": 3, "is_polar": false, "nearest_neighbours_Å": {"Ti–Ti": 2.45, "Ti–Pt": 2.84, "Ti–In": 2.89}, "neighbours": {"Ti": "10 Ti (1 at 2.45, 1 at 2.68 and 8 at 3.14 Å), 2 Pt at 2.84 Å and 2 In at 2.89 Å", "Pt": "12 Ti at 2.84 Å [distorted icosahedron]", "In": "12 Ti at 2.89 Å [icosahedron]"}, "lowest_mixture_of_other_formulas": [{"formula": "Ti3In", "space_group": "I4/mmm", "share_of_atoms": 0.5, "formation_energy_eV_per_atom": -0.197, "structure_is_from": "the Materials Project"}, {"formula": "Ti3Pt", "space_group": "Pm-3n", "share_of_atoms": 0.5, "formation_energy_eV_per_atom": -0.694, "structure_is_from": "the Materials Project"}], "energy_above_that_mixture_meV_per_atom": 31}, "structure": {"cell": {"a": 5.128}, "sites": [["Ti", "6f", 0.2389, 0, 0.5], ["Pt", "1a", 0, 0, 0], ["In", "1b", 0.5, 0.5, 0.5]], "relaxed_in": "r²SCAN", "before_relaxation": {"source": "a calculated one from the Open Quantum Materials Database", "space_group": "Pm-3", "cell": {"a": 5.111}, "sites": [["Ti", "6f", 0.24, 0, 0.5], ["Pt", "1a", 0, 0, 0], ["In", "1b", 0.5, 0.5, 0.5]]}}, "notes_on_the_results": {"notes": ["The relaxed crystal is itself among the listed phases, one from OQMD.", "The magnetic order is undecided, since the lowest states are too close to rank with confidence. DFT often gives a metal weak moments that the real one lacks, so this one's may not be real."]}, "run_times": {"relaxation_and_ground_state": ["The learned potential PET-MAD, first guess at the structure, which DFT may not use (8 atoms): 16 s on 4 vCPUs (AMD EPYC).", "r²SCAN single point, 8 runs (8 atoms): from 7 s (250 k-points, light settings) to 27 s (250 k-points, spin-polarised, light settings) on 4 vCPUs (AMD EPYC), summing to 2.1 min.", "r²SCAN single point, 3 runs (16 atoms, spin-polarised): from 6 s (5×5×5 k-mesh, light settings) to 28 s (7×7×7 k-mesh) on 16 vCPUs (AMD EPYC), summing to 45 s.", "r²SCAN relaxation (8 atoms, 250 k-points, 4 steps): 10 s on 4 vCPUs (AMD EPYC).", "r²SCAN relaxation (16 atoms, 5×5×5 k-mesh, spin-polarised, 5 steps): 28 s on 16 vCPUs (AMD EPYC).", "r²SCAN single point with band energies (16 atoms, 7×7×7 k-mesh, bands at 145 k-points, spin-polarised): 51 s on 16 vCPUs (AMD EPYC).", "r²SCAN single point with density of states (16 atoms, 4×4×4 k-mesh, 8×8×8 k-mesh for the density of states, spin-polarised): 24 s on 16 vCPUs (AMD EPYC).", "r²SCAN+SOC single point with density of states (16 atoms, 4×4×4 k-mesh, 8×8×8 k-mesh for the density of states): 2.3 min on 16 vCPUs (AMD EPYC).", "Together these used 87 vCPU-minutes."]}}